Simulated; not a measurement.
{"formula": "C7H3Cl2NO4", "space_group": "P-1", "property": "band gap under pressure", "method": {"name": "r²SCAN+rVV10, from cells of slightly less and more volume with the shape and atoms relaxed, at 0 K", "program": "dft", "known_error": "In our tests of r²SCAN on nine mostly stiff crystals without moments, the gap's dE/d ln V was on average 1.0 eV from the measured one and its dE/dP 7 meV per GPa, though a soft crystal's error per GPa can be many times that."}, "notes": ["Its molecules, chains or layers are only weakly bound to one another, so the modulus, and any slope per GPa, is rough.", "The remaining notes are on the crystal's structure and ground state.", "In a crystal of molecules, the gap in r²SCAN+rVV10 was typically 35 to 45% narrower than by G₀W₀ in our tests."], "values": {"gap_slope_with_pressure_meV_per_GPa": -132, "gap_slope_with_log_volume_eV": 1.73, "least_direct_gap_slope_with_log_volume_eV": 1.81, "hydrostatic_bulk_modulus_GPa": 13.1}, "structure": {"cell": {"a": 4.53, "b": 7.388, "c": 12.889, "alpha": 95.92, "beta": 95.94, "gamma": 99.59}, "sites": [["C", "2i", 0.0297, 0.3358, 0.3829], ["C", "2i", 0.0469, 0.1925, 0.2932], ["C", "2i", 0.0687, 0.1316, 0.7815], ["C", "2i", 0.1001, 0.989, 0.7065], ["C", "2i", 0.117, 0.9088, 0.1416], ["C", "2i", 0.2249, 0.2251, 0.213], ["C", "2i", 0.2658, 0.0872, 0.1375], ["H", "2i", 0.1856, 0.2713, 0.7797], ["H", "2i", 0.2194, 0.5039, 0.5608], ["H", "2i", 0.4079, 0.1209, 0.0772], ["O", "2i", 0.2108, 0.5898, 0.6267], ["O", "2i", 0.2221, 0.364, 0.4594], ["O", "2i", 0.2983, 0.5398, 0.2599], ["O", "2i", 0.4337, 0.5647, 0.8544], ["N", "2i", 0.3744, 0.4138, 0.2056], ["Cl", "2i", 0.1669, 0.7339, 0.049], ["Cl", "2i", 0.3222, 0.0412, 0.609]], "relaxed_in": "r²SCAN+rVV10", "starting_structure": "a measured one from the Crystallography Open Database"}, "ground_state": {"method": "r²SCAN+rVV10", "program": "dft", "energy_above_hull_meV_per_atom": 394, "band_gap_eV": 2.47, "magnetic_order": "none"}, "notes_on_the_results": {"notes": ["With 2% less and more volume (steps of 0.02 in ln V), and the shape and atoms relaxed, the pressure changes by +0.29 and −0.24 GPa, which is a bulk modulus of 13.1 GPa. Each 1% of volume changes a by 0.50%, b by 0.08% and c by 0.37%, and the angles too.", "The r²SCAN+rVV10 gap changes by −35 meV when squeezed and by +34 meV when stretched, so dE/d ln V is 1.73 eV and dE/dP is −131.7 meV per GPa.", "The least direct gap changes by −37 meV when squeezed and by +36 meV when stretched, so its dE/d ln V is 1.81 eV and its dE/dP is −138.4 meV per GPa.", "The remaining notes are on the crystal's structure and ground state.", "Its volume ends 7% smaller than in the measured structure from which it began. The calculation leaves out thermal and zero-point expansion."]}, "run_times": {"this_property": ["r²SCAN+rVV10 relaxation in a fixed cell, 11 runs (34 atoms, 112 k-points): from 25 s (5 steps) to 1.9 min (7 steps) on 16 vCPUs, summing to 11 min.", "r²SCAN+rVV10 single point with band energies, 3 runs (34 atoms, bands at 51 k-points): from 6 s (24 k-points) to 20 s (30 k-points) on 16 vCPUs, summing to 33 s.", "Together these used 3.2 vCPU-hours."]}}